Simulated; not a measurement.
{"formula": "LiNiPaS3", "space_group": "P2_1/m", "property": "electric field gradients and quadrupole couplings", "method": {"name": "r²SCAN", "program": "our DFT code", "known_error": "In our tests on 74 crystals, 83 quadrupole couplings of various elements lay typically 10% from the measured ones, and within 25% four times in five, though small ones can be far off."}, "notes": ["The gradients are for atoms at rest. Vzz is the tensor's principal value of largest size. A coupling is the size of eQVzz/h, for the isotope's tabulated quadrupole moment Q (Stone, IAEA, INDC(NDS)-0833, 2021). A site's number counts its element's sites in the structure's order.", "Spin–orbit coupling is left out, which can move the gradients at and beside Pa. In our tests it moved some heavy elements' by next to nothing, and Bi's in Bi₂Se₃ by over half.", "The gradient at Ni is less sure than the known error says. In our repeats of gradients over 0.3 × 10²¹ V/m² that passed our other checks, our DFT code's and VASP's sizes differed by over a quarter at 17 of 48 sites of Ni and 12 of 44 of Ir, against 4% of all others.", "The remaining notes are on the crystal's structure and ground state.", "Few compounds of Pa have been made, so a missing competing phase is likelier than usual.", "The ground state's two gaps alone don't show whether spin–orbit coupling has inverted the bands.", "With spin–orbit coupling a gap in r²SCAN is usually too narrow, unless the bands are inverted, so it needn't be nearer the real one than the gap without."], "caution": "Some of these results are doubtful; see the notes after them.", "structure": {"cell": {"a": 7.486, "b": 3.723, "c": 7.992, "beta": 102.1}, "sites": [["Li", "2e", 0.1448, 0.25, 0.1585], ["Ni", "2e", 0.5904, 0.25, 0.586], ["Pa", "2e", 0.6778, 0.25, 0.2492], ["S", "2e", 0.0953, 0.25, 0.838], ["S", "2e", 0.2717, 0.25, 0.4872], ["S", "2e", 0.5879, 0.25, 0.8643]], "relaxed_in": "r²SCAN", "starting_structure": "a calculated one from the Alexandria database"}, "values": {"sites": {"Li": {"Vzz_1e21_V_per_m2": -0.062, "asymmetry": 0.21, "Vzz_axis": "towards a neighbouring S", "isotope": "7Li", "quadrupole_coupling_size_MHz": 0.06, "highest_NQR_line_MHz": 0.03}, "Ni": {"Vzz_1e21_V_per_m2": 3.34, "asymmetry": 0.46, "isotope": "61Ni", "quadrupole_coupling_size_MHz": 13.1, "highest_NQR_line_MHz": 6.77}, "Pa": {"Vzz_1e21_V_per_m2": null}, "S1": {"Vzz_1e21_V_per_m2": -2.16, "asymmetry": 0.3, "isotope": "33S", "quadrupole_coupling_size_MHz": 3.63, "highest_NQR_line_MHz": 1.84}, "S2": {"Vzz_1e21_V_per_m2": -3.35, "asymmetry": 0.77, "isotope": "33S", "quadrupole_coupling_size_MHz": 5.62, "highest_NQR_line_MHz": 3.08}, "S3": {"Vzz_1e21_V_per_m2": 3.49, "asymmetry": 0.26, "isotope": "33S", "quadrupole_coupling_size_MHz": 5.85, "highest_NQR_line_MHz": 2.96}}}, "ground_state": {"method": "r²SCAN", "program": "our DFT code", "energy_above_hull_meV_per_atom": 35, "magnetic_order": "none"}, "notes_on_the_results": {"notes": ["In 10²¹ V/m², Vzz comes out as −36.1 (asymmetry 0.95) at Pa. That isn't given as a value, since the f shell may be partly filled, and this calculation can't be relied on for which of its orbitals are filled.", "Where the asymmetry is near 1, Vzz's sign and axis say little.", "The remaining notes are on the crystal's structure and ground state.", "In r²SCAN, a gap as narrow as this crystal's is often half the real one, or less."]}, "run_times": {"this_property": ["Our DFT code, r²SCAN single point with electric field gradients (12 atoms, 180 k-points): 77 s on 4 vCPUs (Intel Xeon)."]}}